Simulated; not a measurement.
{"formula": "C6H6BrNO", "space_group": "P2_1/c", "property": "orbital make-up of the electronic states", "method": {"name": "r²SCAN+rVV10, with Löwdin's projections of the states", "program": "our DFT code", "known_error": "In our tests on 61 crystals, our DFT code and VASP agreed within 0.05 eV on a centre and 1 point on a share nine times in ten, but another choice of orbitals often changes a share by 10 to 60% of itself, and typically moves a centre by 0.1 eV, or by 0.3 for an early metal's d and 0.7 for a metal's p."}, "notes": ["Our DFT code projects the states on free atoms' orbitals, made orthogonal by Löwdin's method, and our own script averages over energy, so counts and shares are approximate.", "A shell's centre is the mean energy of the middle 80% of its filled states, over all its element's atoms, and its marks are the means around their 10% and 90% points. Its count includes its share of the bonds, so a formally empty shell has one too.", "Energies are from the valence-band top, and states are counted down to −12 eV. A shell may have gaps between its marks, so its centre is a mean and needn't be a level. Weight in a distant band can pull a mark far out, and the centre too.", "The shares of the highest filled and the lowest empty state are means over any states that are degenerate with them. Those within 0.3 eV can differ, since a flatter band nearby can outweigh that state.", "The rest of the states lies in shells that aren't named, such as most elements' outer s, or in no orbital, as between the atoms.", "These states are calculated without spin–orbit coupling, which would split Br 4p.", "The remaining notes are on the crystal's structure and ground state.", "In a crystal of molecules, the gap in r²SCAN+rVV10 was typically 35 to 45% narrower than by G₀W₀ in our tests."], "caution": "Some of these results are doubtful; see the notes after them.", "structure": {"cell": {"a": 7.159, "b": 10.976, "c": 8.837, "beta": 117.7}, "sites": [["C", "4e", 0.041, 0.0439, 0.3099], ["C", "4e", 0.0553, 0.6999, 0.045], ["C", "4e", 0.0953, 0.1346, 0.4319], ["C", "4e", 0.1932, 0.5267, 0.7753], ["C", "4e", 0.2651, 0.6709, 0.1504], ["C", "4e", 0.3207, 0.5792, 0.27], ["H", "4e", 0.0099, 0.7279, 0.4511], ["H", "4e", 0.1709, 0.5087, 0.646], ["H", "4e", 0.1692, 0.6242, 0.7828], ["H", "4e", 0.2608, 0.1553, 0.5094], ["H", "4e", 0.3539, -0.0021, 0.3669], ["H", "4e", 0.4812, 0.5545, 0.3594], ["O", "4e", 0.2219, 0.0689, 0.9021], ["N", "4e", 0.1684, 0.5165, 0.2888], ["Br", "4e", 0.4826, 0.738, 0.6378]], "relaxed_in": "r²SCAN+rVV10", "starting_structure": "a measured one from the Crystallography Open Database"}, "values": {"filled_shells": {"C 2p": {"electrons_per_atom": 2.8, "centre_eV": -5.13, "lower_mark_eV": -9.4, "upper_mark_eV": -1.3}, "H 1s": {"electrons_per_atom": 0.7, "centre_eV": -5.54, "lower_mark_eV": -9.4, "upper_mark_eV": -3.6}, "O 2p": {"electrons_per_atom": 4.6, "centre_eV": -2.32, "lower_mark_eV": -7.1, "upper_mark_eV": -0.1}, "N 2p": {"electrons_per_atom": 2.5, "centre_eV": -7.0, "lower_mark_eV": -11.2, "upper_mark_eV": -3.4}, "Br 4p": {"electrons_per_atom": 5.0, "centre_eV": -2.61, "lower_mark_eV": -5.7, "upper_mark_eV": -1.1}}, "shares_within_0.3_eV_of_the_valence_band_top_percent": {"O 2p": 51, "C 2p": 38, "N 2p": 5, "Br 4p": 3, "H 1s": 2, "the rest": 2}, "shares_within_0.3_eV_of_the_conduction_band_bottom_percent": {"C 2p": 59, "N 2p": 21, "O 2p": 11, "H 1s": 2, "Br 4p": 1, "the rest": 6}, "shares_of_the_highest_filled_state_percent": {"O 2p": 53, "C 2p": 37, "N 2p": 5, "H 1s": 2, "Br 4p": 2, "the rest": 1}, "shares_of_the_lowest_empty_state_percent": {"C 2p": 61, "N 2p": 21, "O 2p": 10, "H 1s": 2, "Br 4p": 1, "the rest": 6}}, "ground_state": {"method": "r²SCAN+rVV10", "program": "our DFT code", "energy_above_hull_meV_per_atom": 400, "magnetic_order": "none"}, "notes_on_the_results": {"notes": ["What a shell has below the lowest energy that is counted, as in the 2s bands of N, O and F, is left out, so its count can be short. That limit may run through a band here, so the marks and centres of N 2p may depend on it.", "The remaining notes are on the crystal's structure and ground state.", "Its volume ends 7% smaller than in the measured structure from which it began. The calculation leaves out thermal and zero-point expansion.", "Another structure of this formula, in space group Pbca, made of separate C₆H₆ONBr molecules whose atoms are bonded differently, lies 116 meV per atom below the crystal."]}, "run_times": {"this_property": ["Our DFT code, r²SCAN+rVV10 single point with density of states (60 atoms, 48 k-points, 315-point k-mesh for the density of states): 2.2 min on 16 vCPUs (Intel Xeon)."]}}